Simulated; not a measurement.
{"formula": "SiC", "space_group": "R3m", "property": "relaxed structure and formation energy", "method": {"name": "r²SCAN", "program": "our DFT code", "known_error": "On alloys and other crystals with few anions or none in our tests, it missed measured formation enthalpies by 0.05 eV per atom and volumes by 1.5% on average. Its competing phases and elements may have used one too. Put on one zero, their energies agreed within 0.13 meV per atom in nine of ten, but about one magnetic run in fifty ended in another state."}, "notes": ["A learned potential took the relaxation's first steps, and DFT finished it. No distortion of lower symmetry was looked for, except any that an order of spins or orbitals brings, so the crystal may be unstable against one.", "The hull is built from a list of measured and predicted phases of these elements, in the same method. Most of those were relaxed by a learned potential and then loosely by DFT, which in a few left the potential's cell as it was.", "A label such as Si1 counts that element's sites, in the structure's order.", "The formation energy is relative to diamond Si and graphite.", "The list of phases keeps few compounds that are far from stable, so others may well be bound, and the lowest mixture would then be lower.", "The gap in r²SCAN is typically 20 to 30% too narrow, by our tests."], "caution": "Some of these results are doubtful; see the notes after them.", "structure": {"cell": {"a": 3.078, "c": 128.457}, "sites": [["Si", "3a", 0, 0, 0], ["Si", "3a", 0, 0, 0.0392], ["Si", "3a", 0, 0, 0.0784], ["Si", "3a", 0, 0, 0.1177], ["Si", "3a", 0, 0, 0.1569], ["Si", "3a", 0, 0, 0.1961], ["Si", "3a", 0, 0, 0.2353], ["Si", "3a", 0, 0, 0.2745], ["Si", "3a", 0, 0, 0.3138], ["Si", "3a", 0, 0, 0.3922], ["Si", "3a", 0, 0, 0.4706], ["Si", "3a", 0, 0, 0.549], ["Si", "3a", 0, 0, 0.6275], ["Si", "3a", 0, 0, 0.6863], ["Si", "3a", 0, 0, 0.7647], ["Si", "3a", 0, 0, 0.8432], ["Si", "3a", 0, 0, 0.9216], ["C", "3a", 0, 0, 0.0147], ["C", "3a", 0, 0, 0.0539], ["C", "3a", 0, 0, 0.0931], ["C", "3a", 0, 0, 0.1324], ["C", "3a", 0, 0, 0.1716], ["C", "3a", 0, 0, 0.2108], ["C", "3a", 0, 0, 0.25], ["C", "3a", 0, 0, 0.2892], ["C", "3a", 0, 0, 0.3285], ["C", "3a", 0, 0, 0.4069], ["C", "3a", 0, 0, 0.4854], ["C", "3a", 0, 0, 0.5638], ["C", "3a", 0, 0, 0.6422], ["C", "3a", 0, 0, 0.701], ["C", "3a", 0, 0, 0.7795], ["C", "3a", 0, 0, 0.8579], ["C", "3a", 0, 0, 0.9363]], "relaxed_in": "r²SCAN", "before_relaxation": {"source": "a measured one from the Crystallography Open Database", "space_group": "R3m", "cell": {"a": 3.079, "c": 128.437}, "sites": [["Si", "3a", 0, 0, 0], ["Si", "3a", 0, 0, 0.039], ["Si", "3a", 0, 0, 0.078], ["Si", "3a", 0, 0, 0.117], ["Si", "3a", 0, 0, 0.156], ["Si", "3a", 0, 0, 0.196], ["Si", "3a", 0, 0, 0.235], ["Si", "3a", 0, 0, 0.274], ["Si", "3a", 0, 0, 0.313], ["Si", "3a", 0, 0, 0.392], ["Si", "3a", 0, 0, 0.47], ["Si", "3a", 0, 0, 0.549], ["Si", "3a", 0, 0, 0.627], ["Si", "3a", 0, 0, 0.686], ["Si", "3a", 0, 0, 0.764], ["Si", "3a", 0, 0, 0.843], ["Si", "3a", 0, 0, 0.921], ["C", "3a", 0, 0, 0.014], ["C", "3a", 0, 0, 0.053], ["C", "3a", 0, 0, 0.093], ["C", "3a", 0, 0, 0.132], ["C", "3a", 0, 0, 0.171], ["C", "3a", 0, 0, 0.21], ["C", "3a", 0, 0, 0.25], ["C", "3a", 0, 0, 0.289], ["C", "3a", 0, 0, 0.328], ["C", "3a", 0, 0, 0.406], ["C", "3a", 0, 0, 0.485], ["C", "3a", 0, 0, 0.563], ["C", "3a", 0, 0, 0.642], ["C", "3a", 0, 0, 0.701], ["C", "3a", 0, 0, 0.779], ["C", "3a", 0, 0, 0.857], ["C", "3a", 0, 0, 0.936]]}}, "values": {"formation_energy_eV_per_atom": -0.299, "energy_above_hull_meV_per_atom": 0, "cohesive_energy_eV_per_atom": 6.44, "band_gap_eV": 2.41, "gap_is_direct": false, "least_direct_gap_eV": 3.59, "density_g_per_cm3": 3.22, "volume_Å3_per_atom": 10.33, "magnetic_order": "none", "dimensions_of_bonding": 3, "is_polar": true, "nearest_neighbours_Å": {"Si–C": 1.88}, "neighbours": {"Si1, Si2, Si3, Si4, Si5, Si6, Si7, Si8, Si9, Si10, Si11, Si12, Si13, Si14, Si15, Si16 and Si17": "4 C at 1.88 to 1.89 Å [SiC₄ tetrahedron]", "C1, C2, C3, C4, C5, C6, C7, C8, C9, C10, C11, C12, C13, C14, C15, C16 and C17": "4 Si at 1.88 to 1.89 Å"}, "shortest_distances_of_other_pairs_Å": {"Si–Si": 3.08}, "lowest_mixture_of_other_formulas": [{"formula": "C", "share_of_atoms": 0.5}, {"formula": "Si", "share_of_atoms": 0.5}], "energy_above_that_mixture_meV_per_atom": -299}, "measured": ["Measured at an unlisted temperature: a = 3.079 Å and c = 128.437 Å (Ramsdell and Kohn, Acta Crystallographica 5, 215, 1952; COD 2310934). The relaxed volume is 0.1% smaller. In the measured cell, the relaxed fractional coordinates put every atom within 0.06 Å of its measured place.", "Measured on SiC (6H, P63mc): band gap 2.9 eV (298 K).", "Measured on SiC (6H): band gap 3.0 eV (indirect, approximate).", "Measured on SiC (α (hexagonal), P63mc): band gap 3.0 eV.", "Measured on SiC (phase not stated): cohesive energy 1185 kJ/mol, or 6.141 eV per atom.", "Measured on SiC (β (cubic), F-43m): cohesive energy 6.34 eV per atom.", "Measured on SiC (zinc blende, F-43m): cohesive energy 1185 kJ/mol.", "Measured: density 3.218 g/cm³ (51R, 300 K).", "Measured on SiC (cubic, beta, F-43m): formation enthalpy -65.3 kJ/mol (298.15 K).", "Measured on SiC (phase not stated): formation enthalpy -15 kcal/mol, or -0.325 eV/atom (298 K).", "Measured on SiC (cubic, F-43m): smallest direct gap 6.0 eV (300 K).", "Measured on SiC (3C, F-43m): smallest direct gap 6.0 eV (298 K).", "Measured: volume 10.34 Å³/atom (51-layer polytype, diffraction)."], "notes_on_the_results": {"notes": ["Through its 4 C, each Si shares corners with 12 Si (Si–C–Si 109 to 110°).", "Another structure of this formula, a measured one (COD 9010158) in space group P6_3mc, is level with the crystal, and has nearly the same volume.", "Another structure of this formula is level with the crystal within the error of its estimate. The estimate rests on a stored DFT result in VASP's r²SCAN, shifted by a fit to the scale of our DFT code's r²SCAN. Only the shift depends on a structure that a learned potential relaxed.", "No moments survive from a start with parallel spins.", "The band gap is indirect, from Γ to the zone-boundary point k = (0, 0.5, 1). The least direct gap lies at the zone-boundary point k = (0.5, 0, 0.5). Here k is in the reciprocal axes of the conventional cell."]}, "run_times": {"relaxation_and_ground_state": ["The learned potential PET-MAD, first guess at the structure, which DFT may not use (34 atoms): 12 s on 4 vCPUs (Intel Xeon).", "Our DFT code, r²SCAN single point, 2 runs (34 atoms): 8 s (64 k-points, spin-polarised) and 9 s (169 k-points) on 16 vCPUs (AMD EPYC).", "Our DFT code, r²SCAN relaxation (34 atoms, 64 k-points, 4 steps): 9 s on 16 vCPUs (AMD EPYC).", "Our DFT code, r²SCAN single point with band energies, 2 runs (34 atoms, 64 k-points): 11 s (bands at 28 k-points) and 12 s (bands at 30 k-points) on 16 vCPUs (AMD EPYC).", "Together these used 14 vCPU-minutes."]}}